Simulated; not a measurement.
{"series": "the step X–F → bare X + F in a nearby bond, in a cell of charge +1 (X is the site's own atom), at the dangling bonds in a stack of SiO₂ on the polar faces of 4H-SiC", "what_changes": "the site", "about": "These values are gathered from the members' own records, and the series may have further members that aren't given here. A pair of members is compared in the methods that have both. The methods disagree on it if two put it in opposite orders, each by more than any stated margin, and it's otherwise too close to tell if one is within that margin. Signs are counted likewise. A percentage is null where the mean size is within the margin. Agreement between methods doesn't show that they're right.", "quantities": [{"quantity": "the reverse barrier, in eV", "methods_and_checks": ["Plane-wave PAW DFT, with waves that fade out about a cutoff of 510 eV and end at 561, the one k-point (¼, ¼, ¼) and 0.01 eV of Gaussian smearing. A learned potential proposed each route, and r²SCAN and HSE06 each relaxed its ends and its elastic band, unless a member's note says otherwise. The other hybrids are single points on HSE06's path, and the other functionals on r²SCAN's. Each member has its own lowest route, so the partner atoms can differ, as well as what the series changes. A route has a start and an end. Each is this route's own local minimum, with the reactants or the products side by side, and their lowest form can lie well under it. A site alone was relaxed once from the clean stack's structure, with no search for lower forms. Against 10 measured activation energies of H₂'s reaction with dangling bonds and of the H's loss, with zero-point terms, HSE06 was 0.35 eV off on average (16% of their size). That missed our marks, but beat predicting no change between like cases. The others' mean misses were: HISS 0.36 eV (17%), r²SCAN 0.39 eV (18%). At the Si and Ge of a channel, its barriers counted from H₂ in the gas were on average 0.33 eV too low (21%), and its energies to free an H atom 0.48 eV too high (18%). Some of the measured barriers count from H₂ dissolved in the oxide, which could move that first error by 0.1 eV (6%) either way. Those are all in Si, SiGe, SiC or SiO₂, and no other material's, passivant's or step's energy was checked. For SiO₂ on the polar faces of 4H-SiC, the HSE06 barrier for holes from 4H-SiC into amorphous SiO₂, at its (0001) face, is 0.64 eV (23%) under the median of 4 laboratories' measurements, which span 1.1 eV. For SiO₂ on the polar faces of 4H-SiC, the HSE06 barrier for electrons from the valence edge of 4H-SiC into amorphous SiO₂, at its (0001) face, is 0.72 eV (12%) under one laboratory's measurement."], "members": [{"member": "a dangling bond on C, backed by three Si, at H186, 0.8 Å into the 4H-SiC from interface 2, the C face, (000-1), of 4H-SiC under SiO₂", "note": "In HSE06 the program warned that the band's barrier is doubtful. In HSE06 the top wasn't confirmed as a saddle point of first order.", "HSE06": 0.55, "HISS": 0.87, "r²SCAN": 0.22}, {"member": "a dangling bond on Si, backed by three C, at H183, 0.8 Å into the 4H-SiC from interface 1, the Si face, (0001), of 4H-SiC under SiO₂", "note": "In HSE06 and r²SCAN F283 ends on Si178 alone, and not midway in a bond. In HSE06 the program warned that an end may lie above its minimum, which would make the barrier from it too low. In HSE06 the path dips at least 0.12 eV under its start on that side of the top, so the barrier from that dip is higher.", "HSE06": 1.95, "HISS": 2.05, "r²SCAN": 1.94}], "agreement": {"margin": 0.05, "all methods": {"on_each_member's_sign": {"agree": 2, "disagree": 0}, "on_each_pair's_order": {"agree": 1, "disagree": 0}}, "HISS against HSE06": {"on_each_member's_sign": {"agree": 2, "disagree": 0}, "on_each_pair's_order": {"agree": 1, "disagree": 0}, "mean_difference": 0.21, "mean_absolute_difference_as_percent_of_the_mean_size": 16.8, "mean_absolute_difference_in_changes_between_members_as_percent_of_their_mean_size": 15.7}, "r²SCAN against HSE06": {"on_each_member's_sign": {"agree": 2, "disagree": 0}, "on_each_pair's_order": {"agree": 1, "disagree": 0}, "mean_difference": -0.17, "mean_absolute_difference_as_percent_of_the_mean_size": 13.6, "mean_absolute_difference_in_changes_between_members_as_percent_of_their_mean_size": 22.9}}}, {"quantity": "the top's height over the separated reactants, with the site neutral, any molecule in the gas and any carrier at the band edge of 4H-SiC, in eV", "methods_and_checks": ["Plane-wave PAW DFT, with waves that fade out about a cutoff of 510 eV and end at 561, the one k-point (¼, ¼, ¼) and 0.01 eV of Gaussian smearing. A learned potential proposed each route, and r²SCAN and HSE06 each relaxed its ends and its elastic band, unless a member's note says otherwise. The other hybrids are single points on HSE06's path, and the other functionals on r²SCAN's. Each member has its own lowest route, so the partner atoms can differ, as well as what the series changes. A route has a start and an end. Each is this route's own local minimum, with the reactants or the products side by side, and their lowest form can lie well under it. A site alone was relaxed once from the clean stack's structure, with no search for lower forms. Against 10 measured activation energies of H₂'s reaction with dangling bonds and of the H's loss, with zero-point terms, HSE06 was 0.35 eV off on average (16% of their size). That missed our marks, but beat predicting no change between like cases. The others' mean misses were: HISS 0.36 eV (17%), r²SCAN 0.39 eV (18%). At the Si and Ge of a channel, its barriers counted from H₂ in the gas were on average 0.33 eV too low (21%), and its energies to free an H atom 0.48 eV too high (18%). Some of the measured barriers count from H₂ dissolved in the oxide, which could move that first error by 0.1 eV (6%) either way. Those are all in Si, SiGe, SiC or SiO₂, and no other material's, passivant's or step's energy was checked. For SiO₂ on the polar faces of 4H-SiC, the HSE06 barrier for holes from 4H-SiC into amorphous SiO₂, at its (0001) face, is 0.64 eV (23%) under the median of 4 laboratories' measurements, which span 1.1 eV. For SiO₂ on the polar faces of 4H-SiC, the HSE06 barrier for electrons from the valence edge of 4H-SiC into amorphous SiO₂, at its (0001) face, is 0.72 eV (12%) under one laboratory's measurement."], "members": [{"member": "a dangling bond on C, backed by three Si, at H186, 0.8 Å into the 4H-SiC from interface 2, the C face, (000-1), of 4H-SiC under SiO₂", "note": "In HSE06 the program warned that the band's barrier is doubtful. In HSE06 the top wasn't confirmed as a saddle point of first order.", "HSE06": 3.75, "HISS": 3.8, "r²SCAN": 3.7}, {"member": "a dangling bond on Si, backed by three C, at H183, 0.8 Å into the 4H-SiC from interface 1, the Si face, (0001), of 4H-SiC under SiO₂", "note": "In HSE06 and r²SCAN F283 ends on Si178 alone, and not midway in a bond. In HSE06 the program warned that an end may lie above its minimum, which would make the barrier from it too low. In HSE06 the path dips at least 0.12 eV under its start on that side of the top, so the barrier from that dip is higher.", "HSE06": 1.64, "HISS": 1.36, "r²SCAN": 1.89}], "agreement": {"margin": 0.05, "all methods": {"on_each_member's_sign": {"agree": 2, "disagree": 0}, "on_each_pair's_order": {"agree": 1, "disagree": 0}}, "HISS against HSE06": {"on_each_member's_sign": {"agree": 2, "disagree": 0}, "on_each_pair's_order": {"agree": 1, "disagree": 0}, "mean_difference": -0.115, "mean_absolute_difference_as_percent_of_the_mean_size": 6.1, "mean_absolute_difference_in_changes_between_members_as_percent_of_their_mean_size": 15.6}, "r²SCAN against HSE06": {"on_each_member's_sign": {"agree": 2, "disagree": 0}, "on_each_pair's_order": {"agree": 1, "disagree": 0}, "mean_difference": 0.1, "mean_absolute_difference_as_percent_of_the_mean_size": 5.6, "mean_absolute_difference_in_changes_between_members_as_percent_of_their_mean_size": 14.2}}}]}